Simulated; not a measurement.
{"formula": "Zn5Ga12Al2", "space_group": "C2/m", "property": "electric field gradients and quadrupole couplings", "method": {"name": "r²SCAN", "program": "dft", "known_error": "In our tests on 74 crystals, 83 quadrupole couplings of various elements lay typically 10% from the measured ones, and within 25% four times in five, though small ones can be far off."}, "notes": ["The gradients are for atoms at rest. Vzz is the tensor's principal value of largest size. A coupling is the size of eQVzz/h, for the isotope's tabulated quadrupole moment Q (Stone, IAEA, INDC(NDS)-0833, 2021). A site's number counts its element's sites in the structure's order."], "caution": "Some of these results are doubtful; see the notes after them.", "structure": {"cell": {"a": 15.731, "b": 6.079, "c": 8.456, "beta": 120.52}, "sites": [["Zn", "2a", 0, 0, 0], ["Zn", "4i", 0.3392, 0, 0.946], ["Zn", "4i", 0.3517, 0, 0.4809], ["Ga", "4i", 0.0535, 0, 0.7783], ["Ga", "4i", 0.4762, 0, 0.8233], ["Ga", "8j", 0.1785, 0.2115, 0.3112], ["Ga", "8j", 0.1902, 0.2726, 0.8141], ["Al", "4h", 0, 0.2625, 0.5]], "relaxed_in": "r²SCAN", "starting_structure": "a calculated one from the Alexandria database"}, "values": {"sites": {"Zn1": {"Vzz_1e21_V_per_m2": -10.9, "asymmetry": 0.36, "isotope": "67Zn", "quadrupole_coupling_size_MHz": 32.0, "highest_NQR_line_MHz": 9.38}, "Zn2": {"Vzz_1e21_V_per_m2": 1.15, "asymmetry": 0.95, "isotope": "67Zn", "quadrupole_coupling_size_MHz": 3.39, "highest_NQR_line_MHz": 0.903}, "Zn3": {"Vzz_1e21_V_per_m2": -0.86, "asymmetry": 0.73, "isotope": "67Zn", "quadrupole_coupling_size_MHz": 2.53, "highest_NQR_line_MHz": 0.699}, "Ga1": {"Vzz_1e21_V_per_m2": -6.85, "asymmetry": 0.3, "isotope": "69Ga", "quadrupole_coupling_size_MHz": 28.3, "highest_NQR_line_MHz": 14.4}, "Ga2": {"Vzz_1e21_V_per_m2": -7.41, "asymmetry": 0.41, "isotope": "69Ga", "quadrupole_coupling_size_MHz": 30.7, "highest_NQR_line_MHz": 15.8}, "Ga3": {"Vzz_1e21_V_per_m2": -3.73, "asymmetry": 0.28, "isotope": "69Ga", "quadrupole_coupling_size_MHz": 15.4, "highest_NQR_line_MHz": 7.81}, "Ga4": {"Vzz_1e21_V_per_m2": 1.69, "asymmetry": 0.96, "isotope": "69Ga", "quadrupole_coupling_size_MHz": 7.0, "highest_NQR_line_MHz": 4.0}, "Al": {"Vzz_1e21_V_per_m2": 1.08, "asymmetry": 0.28, "Vzz_axis": "at 77° to its shortest bond (to Ga)", "isotope": "27Al", "quadrupole_coupling_size_MHz": 3.82, "highest_NQR_line_MHz": 1.13}}}, "ground_state": {"method": "r²SCAN", "program": "dft", "energy_above_hull_meV_per_atom": 108, "magnetic_order": "none"}, "notes_on_the_results": {"notes": ["By Löwdin's projections, Al's p orbital along the axis of Vzz holds 0.70 electrons, and the two across it 0.66 each on average. These counts move charge from anions to cations, so they compare only between sites with like neighbours, and to about 0.03 electron. In our tests an imbalance of under 0.2 electron followed the gradient poorly.", "At Zn1, Zn2, Zn3, Ga1, Ga2, Ga3 and Ga4, a coarser mesh of k-points may change the gradient by up to a quarter, or by 0.04 × 10²¹ V/m² where it is small.", "Where the asymmetry is near 1, Vzz's sign and axis say little."]}, "run_times": {"this_property": ["r²SCAN single point with electric field gradients, 2 runs (19 atoms): 20 s (256 k-points) and 40 s (576 k-points) on 16 vCPUs (Intel Xeon).", "r²SCAN single point (19 atoms, 256 k-points): 51 s on 16 vCPUs (Intel Xeon).", "Together these used 30 vCPU-minutes."]}}